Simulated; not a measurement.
{"material": "Im-3m W(110) on P4/mmm CuAu(110)", "family": "joints between two conductors", "design": {"substrate": "CuAu", "film": "W", "fit": 1}, "method": "One abrupt interface between two stoichiometric slabs in vacuum, at 0 K, with the film strained to the substrate. Indices are on the axes of each space group's standard setting. Each crystal was relaxed beforehand in r²SCAN+rVV10 in VASP. The learned potential PET-MAD ranked its faces and endings, and with D3 chose the arrangement, and but for magnetic metals and some other magnets set the film's thinning and inner displacements and each slab's far face, which DFT holds as they are. r²SCAN+rVV10 in our DFT code (PAW, 480 eV, dipole correction) relaxed up to 6 Å on each side of the interface, and the same atoms of each slab alone, for up to three pairs of endings. The values are those of the pair with the highest work of separation less the cost of its two cuts, which is the potential's less what the bare slabs gain in DFT.", "check_against_measurements": {"summary": "The works were compared with published values for 30 pairs. The 6 pairs of solid elements, whose values rest on estimated surface energies, were 0.27 J/m² off (root mean square), but the 24 of a metal on a carbide, nitride or boride, mostly measured as liquid drops and then raised by 28% (the median by which the solid metals' calculated surface energies exceed their liquids' measured surface tensions), were 1.3 J/m² too high on average, and their differences hardly beat predicting none (1.15 against 1.26 J/m²). The work functions of 41 faces, nearly all of elements, were 0.31 eV off, and 0.11 eV too low on average. Works between other compounds, and the distance, are unchecked. About a fifth of the library was added after this comparison: most of its magnets, ordered alloys and semimetals, every crystal of over 24 atoms, and those with Pr, Nd or a noble gas.", "properties": {"work of separation": {"bar": "missed, with an error in a change of 1.18 J/m², against a bar of 0.45 and 1.44 for predicting no change", "least_change_taken_as_resolved": "1.45 J/m²"}, "contact potential": {"bar": "missed, with an error in a change of 0.41 eV, against a bar of 0.30 and 0.82 for predicting no change", "least_change_taken_as_resolved": "0.45 eV"}}}, "warnings": ["Nothing tests how far the two crystals would react in time, or whether this interface could be grown. Other faces, endings or oxygen contents can give very different values."], "caution": "Some of these results are doubtful; see the notes after them.", "substrate": {"formula": "CuAu", "space_group": "P4/mmm", "face": "(110)", "cells_in_the_ending": 1, "outer_planes_before_relaxing": "CuAu, CuAu at 2.0 Å", "on_the_relaxed_bare_face": "each element's outermost atom lies at a depth of 0.0 Å for Au and 0.1 Å for Cu", "bare_work_function_eV": 5.01}, "film": {"formula": "W", "space_group": "Im-3m", "face": "(110)", "cells_in_the_ending": 1, "outer_planes_before_relaxing": "W, W at 2.2 Å", "note": "The lattice lengths are the unstrained crystal's, and the bare levels the strained film's.", "bare_work_function_eV": 5.02}, "fit": "4 cells of W(110) on 2 of CuAu(110), with [1-1-1] along [1-11], in 28.1 Å² and 48 atoms; the film is strained by +2.0% and −2.4% in the plane and +0.3% along its normal", "values": {"work_of_separation_J_per_m2": 4.23, "shortest_distance_across_A": 2.61, "contact_potential_eV": 0.01}, "standard_errors": {}, "definitions": {"work_of_separation_J_per_m2": "The energy to part the interface into two relaxed slabs, with the film still strained.", "shortest_distance_across_A": "The shortest distance between an atom of the substrate and one of the film.", "contact_potential_eV": "The film's work function less the substrate's, on the bare faces that join."}, "search": ["the learned potential PET-MAD, with D3's dispersion, relaxed 32 placings, and has a work of separation of 4.51 J/m² for this one", "CuAu ends, before relaxing and in one cell of its face, in CuAu, CuAu at 2.0 Å", "CuAu's (110) is (100) on the fcc-like axes that are often used for it"], "other_endings": [], "bonding": "shortest distance across 2.61 Å (W–Cu, the film's atom first); contacts within 1.17 times their covalent radii and 0.7 Å of both atoms' shortest: W–Cu 28.5 per nm² at 2.61–3.30 Å, W–Au 21.4 per nm² at 2.71–2.99 Å", "structure": {"cell_A": [[3.427, 4.098, 0.0], [-3.427, 4.098, 0.0], [0.0, 0.0, 38.4]], "symbols": "Cu Au Cu Au Cu Au Cu Au Cu Au Cu Au Cu Au Cu Au Cu Au Cu Au Cu Au Cu Au W W W W W W W W W W W W W W W W W W W W W W W W", "substrate_atoms": 24, "positions_from_the_learned_potential_A": [[-0.0, 2.04, 7.5], [-1.72, 4.09, 7.42], [3.42, 4.1, 9.45], [-1.71, 6.15, 9.5], [0.0, 2.05, 11.53], [-1.71, 4.1, 11.53], [0.01, 8.14, 13.56], [1.64, 2.05, 13.57], [0.0, 2.05, 15.75], [-1.71, 4.1, 15.63], [-3.17, 4.4, 17.77], [-1.47, 6.42, 17.65], [-0.0, 6.14, 7.5], [1.71, 4.09, 7.42], [-0.0, 4.1, 9.45], [1.71, 6.15, 9.5], [0.0, 6.14, 11.53], [1.71, 4.1, 11.53], [-0.01, 4.16, 13.56], [-1.64, 2.06, 13.57], [0.0, 6.16, 15.49], [1.71, 4.1, 15.55], [-0.26, 3.81, 17.77], [1.47, 5.89, 17.66], [-0.4, 3.61, 30.98], [-0.83, 5.14, 28.83], [-0.4, 3.61, 26.6], [-0.83, 5.14, 24.35], [-0.39, 3.6, 22.12], [-0.83, 5.13, 19.95], [1.31, 5.65, 30.98], [-2.54, 3.09, 28.83], [1.31, 5.66, 26.6], [-2.54, 3.09, 24.35], [1.32, 5.65, 22.11], [-2.54, 3.11, 19.95], [-2.97, 4.63, 30.98], [0.03, 2.07, 28.83], [-2.97, 4.63, 26.6], [0.03, 2.07, 24.35], [0.45, 0.54, 22.12], [0.03, 2.06, 19.87], [-1.26, 6.68, 30.98], [1.74, 4.12, 28.83], [-1.26, 6.68, 26.6], [1.74, 4.12, 24.36], [-1.26, 6.68, 22.12], [1.74, 4.11, 19.87]], "relaxed_positions_A": [[-0.0, 2.04, 7.5], [-1.72, 4.09, 7.42], [3.42, 4.1, 9.45], [-1.71, 6.15, 9.5], [0.0, 2.05, 11.53], [-1.71, 4.1, 11.53], [0.01, 8.11, 13.55], [1.61, 2.05, 13.57], [0.0, 2.05, 15.74], [-1.71, 4.1, 15.64], [-3.21, 4.39, 17.78], [-1.46, 6.39, 17.64], [-0.0, 6.14, 7.5], [1.71, 4.09, 7.42], [-0.0, 4.1, 9.45], [1.71, 6.15, 9.5], [0.0, 6.14, 11.53], [1.71, 4.1, 11.53], [-0.01, 4.18, 13.55], [-1.61, 2.06, 13.57], [0.0, 6.15, 15.47], [1.71, 4.1, 15.55], [-0.22, 3.81, 17.78], [1.47, 5.92, 17.64], [-0.4, 3.6, 30.99], [-0.83, 5.14, 28.84], [-0.4, 3.6, 26.6], [-0.83, 5.14, 24.36], [-0.39, 3.6, 22.13], [-0.83, 5.13, 19.95], [1.31, 5.65, 30.99], [-2.54, 3.09, 28.84], [1.31, 5.65, 26.6], [-2.54, 3.09, 24.36], [1.32, 5.65, 22.12], [-2.54, 3.1, 19.95], [-2.97, 4.62, 30.99], [0.03, 2.06, 28.84], [-2.97, 4.63, 26.6], [0.03, 2.07, 24.37], [0.44, 0.54, 22.13], [0.02, 2.06, 19.86], [-1.26, 6.67, 30.99], [1.74, 4.11, 28.84], [-1.26, 6.68, 26.6], [1.74, 4.12, 24.37], [-1.27, 6.68, 22.12], [1.74, 4.11, 19.86]], "largest_force_eV_per_A": 0.014}, "notes_on_the_results": {"warnings": ["The calculated cell of CuAu differs in shape from its measured one by over 5%, so the fit and the strains may not be the real crystal's."]}, "run_times": ["structure search with the learned potential PET-MAD and D3 (48 atoms): 88 s on 16 vCPUs (AMD EPYC).", "r²SCAN+rVV10 relaxation of a slab in our DFT code, 3 runs (24 to 48 atoms): 26 to 200 s each on 16 vCPUs (AMD EPYC, Intel Xeon).", "r²SCAN+rVV10 single point of a slab in our DFT code, 3 runs (24 to 48 atoms): 29 to 98 s each on 16 vCPUs (Intel Xeon)."]}